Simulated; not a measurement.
{"title": "A matched pair for the selective deposition of Mo: MoCp₂H₂, with aniline as the inhibitor, on TiN(100) and on Al₂O₃", "precursor": "MoCp₂H₂ [bis(cyclopentadienyl)dihydridomolybdenum]", "inhibitor": "aniline", "co-reactant": "H₂ [hydrogen]", "series": ["Selective deposition: each precursor, after aniline, on two surfaces. The first is bare TiN(100), and the second is amorphous Al₂O₃ with 7.2 OH per nm²", "Selective deposition: MoCp₂H₂ [bis(cyclopentadienyl)dihydridomolybdenum], after each inhibitor, on two surfaces. The first is bare TiN(100), and the second is amorphous Al₂O₃ with 7.2 OH per nm²"], "method": "Plane-wave PAW DFT, on periodic slabs. Learned potentials quenched any glass and proposed the poses and paths, and r²SCAN+rVV10 refined the lowest, so it gives the structures, bond lengths and charges. The other functionals' energies are single points on those structures, with hybrids only where the slab has a gap. A lower pose or path may exist, and only a few sorts of first reaction were searched. On a layer those were up to three sorts at what is left of the surface, and one attack on the inhibitor.", "known_errors": "Such calculations failed our test of whether they predict a measured selectivity. A kinetic rule, which we fixed beforehand, turned their energies into a call of growth on one surface, on the other, or with no selectivity. It was right for 22 of 50 published cases (44%), where always saying “no selectivity” is right for 25. Of the 25 selective cases it got 6 and had 3 backwards, and it called 9 of the other 25 selective. Where all the functionals agreed it was right for 19 of 38. On 24 further cases it got 11, as does that same guess. This tests the slabs, the energies and that rule together, and says nothing of any one energy's accuracy. The simpler comparisons of rates that are given here weren't tested themselves, and neither they nor the methods' agreement should be read as a forecast of whether or where a film grows. Each surface is one small, ideal patch, which is taken to stay as it is. A rate is that of the most reactive site that was found, however scarce, so a face with few such sites can seem as reactive as one with many. Steps, grain boundaries, dirt, later reactions, the precursor's decomposition in the gas and the growth of nuclei are left out, so a ratio of first steps' rates isn't a film's selectivity. This method's transition states missed our check against measurements: r²SCAN+rVV10 put 18 of 19, mostly of small molecules on silicon and metals, lower against the gas than experiments do, and was off by 0.38 eV on average (76% of their mean size, or 3.7 decades in a rate at 250 °C), and rev-vdW-DF2 by 0.30 eV (59%). A second check judged r²SCAN+rVV10's mean errors by pass marks that we fixed beforehand. Its measurements are mostly of small molecules, and its desorptions mostly of weakly bound ones, near 200 K. The 55 free-energy barriers to desorption from metals were 22% off, mostly too high, which passes, but is no better than guessing one value for all (rev-vdW-DF2 was 30% off, mostly too low, and misses). Without Au and Ag r²SCAN+rVV10's error is 32%, which would miss. The 31 on bare oxides and graphite were 18% off, which passes (rev-vdW-DF2 was 29% off, and misses). The 20 prefactors of desorption were 1.5 decades off, mostly too high, which only just passes, but is no better than guessing one value for all. The 16 free-energy barriers to a first reaction on metals were 26% off, mostly too low, which misses (rev-vdW-DF2 was 26% off, mostly too low, and misses). The 14 free-energy barriers to a layer's decomposition on metals were 51% off, mostly too high, which misses, and is no better than guessing one value for all (rev-vdW-DF2 was 50% off, and misses). The worst was four times too high, in a perfect layer that left its fragments no free site, and 3 more layers gave no value. The 10 chances that a precursor reacts at a collision were 4.2 decades off, too high in 8, which misses, and is no better than guessing one value for all (rev-vdW-DF2 was 4.0 decades off, too high in 8, and misses). About half of those references are our estimates from the dose that saturates a face, whereas the calculation is for its best site. The 12 chances that H₂ or CH₄ reacts at a collision with a metal were 1.6 decades off, too high in 12, which passes (rev-vdW-DF2 was 1.0 decades off, too high in 10, and passes). The 43 full layers' densities were 27% off, which misses. On metals the outcome was right for 42 of 43 molecules that react on heating, and 18 of 27 that leave whole, which misses. Another 5 of its slowest cases hadn't ended. No rate was checked for a precursor of Mo, Ru or Hf, on a native oxide, or for any precursor on a layer. The Al₂O₃ slab isn't in its lowest form. The values here count from the slab as it was prepared, unless they say otherwise.", "definitions": "Energies are electronic ones, in eV, with no zero-point term. A binding energy, a top and a reaction energy count from the surface and the molecule apart, and are negative where they lie lower. A reaction's top is its highest saddle, or what stands in for one, and its products may lie higher still. Its barrier is that top above the whole molecule's bound state, as it's given. No barrier was searched between that state and the gas or a path's start, so the desorption barrier is taken as the binding's size. A reaction's values are those of the site where its path was followed, and its product may lie lower at another. A table of the fastest reaction's rates takes each method's own fastest at each temperature. But on a layer each reaction's way in from the gas was followed too, and gives the top where it's the harder step. A layer's loss counts from the intact layer, with any co-reactant apart. It's that of one of the better-held molecules, so a weaker one may go sooner, and the last ones later. A method that has no value for it is given r²SCAN+rVV10's in the fates. Those and the uptakes are a freshly dosed layer's, before any co-reactant. A star marks what is bound to the surface, and ·H a molecule or ligand that has taken up a hydrogen.", "rates": {"about": "Rates are by transition-state theory, from each named method's energies on r²SCAN+rVV10's structures, with a value for each temperature. The spread is the range of the methods' logarithms. rev-vdW-DF2 and optB88-vdW are close kin, so their agreement shows little. Gases are ideal, with their translation, rigid rotation, symmetry number and spin. Calculated vibrations are r²SCAN+rVV10's harmonic ones, of the whole molecule and of the surface's light atoms that it engages. A small imaginary one counts as real, and any under 50 cm⁻¹ is raised to that. Estimated vibrations come from a rule of ours, which turns a gas's rigid motions into soft vibrations and is fitted to calculated ones, so their prefactors are only typical ones. On 919 calculated states, most of them outside that fit, it misses the free energy's thermal part by 12% on average (about 13-fold in a rate at 280 °C), and by far more with bulky ligands, so it's shifted to match a like calculated state where there is one. For a bulky precursor that is bonded or reacting on an insulator's layer, that shift instead comes from fits of ours to how tightly its structure is held, made on about 4,000 calculated states. With each face left out in turn, they miss those states' thermal part by 5% on average (about threefold in a rate at 250 °C). They're less sure in the most crowded states, and at a top that is no saddle. On a conductor's layer the same fits are used, and are less sure, since they were made on insulators. They're corrected there by half of their mean miss on the clean face, for that precursor or else for others. Every site is taken to cover 0.2 nm², to match the calculated one, to ignore its neighbours and to trap each molecule that strikes it while it's empty. Desorption follows from that by detailed balance. “At once” marks a constant over kT/h, about 10¹³ s⁻¹, where this theory fails and no spread is given. A reaction's rate is how fast an unreacted site is converted for good, if that were its only reaction. A product can fall back until its by-product leaves, or until a further step uses it up, which is assumed to take a second. Only the time that a site spends unreacted is counted, so a rate can exceed that step's. A layer's group that leaves as a molecule counts as lost only once it's in the gas. An H atom that splits off an arriving molecule on a metal is assumed not to return. The rate includes the wait for a molecule, so it can't exceed the collisions, and methods that all reach that limit may still differ on the barrier. Tunnelling, other conformers and a weakly bound molecule's free gliding are left out, so the spread isn't the whole error. These are single steps on an ideal face, and not rates of growth.", "celsius": [150, 250, 350], "pressures_Pa": {"precursor": 10, "inhibitor": 100, "co-reactant": 100}}, "surfaces": {"TiN(100)": {"is": "bare TiN(100)", "work_function_eV": {"r²SCAN+rVV10": 2.79}}, "Al₂O₃": {"is": "amorphous Al₂O₃ with 7.2 OH per nm²", "note": "This is one patch of 1.1 nm² of one glass, whose sites differ from each other and from other patches'.", "slab's_band_edges_from_the_vacuum_eV": {"r²SCAN+rVV10": {"highest_filled": -6.72, "lowest_empty": -2.14}, "HSE06-D3(BJ)": {"highest_filled": -7.6, "lowest_empty": -1.92}}}}, "precursor_on_the_clean_surfaces": {"TiN(100)": {"cell": "1.16 nm², 104 atoms before the gas, 3×3 k-points and 510 eV", "doubts": ["Some of these results are doubtful; see the notes after them."], "whole_molecule": {"held_by": "1 bond between its Mo and the face's N, 1 bond between its C and the face's Ti and 2 bonds between its H and the face's Ti", "shortest_distances_Å": {"its Mo to the face's N": 2.15, "its C to the face's Ti": 2.34, "its H to the face's Ti": 1.98}, "its_most_stretched_bond": "Mo–C, by 103%", "bader_charge_of_the_bound_molecule_e": -0.88, "binding_energy_eV": {"r²SCAN+rVV10": -2.17, "rev-vdW-DF2": -1.79, "optB88-vdW": -2.03, "spread": "0.38 eV (18%)"}, "vibrations": "calculated"}, "fastest_reaction_by_r²SCAN+rVV10_at_250_C": {"equation": "MoCp₂H₂ → MoH₂(C₅H₅)* + C₅H₅*", "doubts": ["Some of these results are doubtful; see the notes after them."], "sort": "scission of its Mo–C₅H₅ bond", "lengths_at_its_top_Å": {"Mo–C, parting": 5.2}, "bader_charge_of_the_gas's_atoms_at_its_end_e": -0.97, "reaction_energy_eV": {"r²SCAN+rVV10": -2.32, "rev-vdW-DF2": -1.91, "optB88-vdW": -2.2, "spread": "0.41 eV (18%)"}, "vibrations": "calculated", "log10_prefactor_per_second_at_250_C": 13.2, "notes_on_the_results": {"doubts": ["By r²SCAN+rVV10 at 250 °C its product mostly falls back, so its rate rests on the assumed further step, and would be higher if that is quicker.", "One of its bonds parts where no saddle was located, so its saddle is that of another stage.", "On its path the molecule comes near its periodic image, so the values include that contact."]}}, "other_reactions": [{"equation": "MoCp₂H₂ → C₁₀H₁₁Mo* + H*, by C–H scission, with the H going to the face's N", "doubts": ["Some of these results are doubtful; see the notes after them."], "r²SCAN+rVV10": {"reaction_energy_eV": -1.12}, "notes_on_the_results": {"doubts": ["At 250 °C its product mostly falls back.", "On its path the molecule comes near its periodic image, so the values include that contact."]}}], "notes_on_the_results": {"doubts": ["The bound molecule comes within 2.2 Å of its periodic image, so its energy includes that contact.", "The bound molecule has a bond far longer than in the gas (Mo–C, by 103%), so it's only loosely called whole. Its binding, and the barriers that count from it, are those of a molecule that has already opened or partly come apart."]}}, "Al₂O₃": {"cell": "1.11 nm², 111 atoms before the gas, 1×1 k-points and 540 eV", "whole_molecule": {"held_by": "no bond or hydrogen bond, going by distances", "shortest_distances_Å": {"its H to the face's Al": 1.94}, "its_most_stretched_bond": "Mo–C, by 5%", "bader_charge_of_the_bound_molecule_e": 0.03, "binding_energy_eV": {"r²SCAN+rVV10": -1.13, "rev-vdW-DF2": -1.0, "optB88-vdW": -1.26, "HSE06-D3(BJ)": -1.23, "ωB97M-V": -1.23, "spread": "0.26 eV (23%)"}, "vibrations": "calculated", "desorption": {"log10_prefactor_per_second_at_250_C": 17.4, "log10_rate_constant_per_second": {"r²SCAN+rVV10": [5.3, 7.6, 9.2], "rev-vdW-DF2": [6.8, 8.9, 10.2], "optB88-vdW": [3.8, 6.4, 8.1], "HSE06-D3(BJ)": [4.1, 6.6, 8.3], "ωB97M-V": [4.1, 6.7, 8.4], "spread": [3.0, 2.5, 2.1]}}}, "fastest_reaction_by_r²SCAN+rVV10_at_250_C": {"equation": "O–H* + MoCp₂H₂ → O–MoH₂(C₅H₅)* + CpH", "sort": "exchange of its C₅H₅ with the face's O–H", "lengths_at_its_top_Å": {"O–H, parting": 1.31, "H–C, forming": 1.31, "Mo–O, forming": 1.94}, "reaction_energy_with_the_by_product_in_the_gas_eV": {"r²SCAN+rVV10": 0.65, "rev-vdW-DF2": 0.61, "optB88-vdW": 0.38, "HSE06-D3(BJ)": 0.65, "ωB97M-V": 0.72, "spread": "0.34 eV (52%)"}, "desorption_barrier_of_the_by_product_eV": {"r²SCAN+rVV10": 0.71, "rev-vdW-DF2": 0.63, "optB88-vdW": 0.78, "HSE06-D3(BJ)": 0.62, "ωB97M-V": 0.53, "spread": "0.25 eV (35%)"}, "vibrations": "calculated", "log10_prefactor_per_second_at_250_C": 12.6}, "other_reactions": [{"equation": "MoCp₂H₂ → MoH(C₅H₅)₂* + H*", "r²SCAN+rVV10": {"reaction_energy_eV": 0.74}, "notes_on_the_results": {"doubts": ["At 250 °C its product mostly falls back."]}}, {"equation": "O–H* + MoCp₂H₂ → O–MoH(C₅H₅)₂* + H₂", "r²SCAN+rVV10": {"reaction_energy_with_the_by_product_in_the_gas_eV": -0.11}}]}}, "inhibitor_on_the_clean_surfaces": {"TiN(100)": {"cell": "1.16 nm², 104 atoms before the gas, 3×3 k-points and 510 eV", "whole_molecule": {"held_by": "1 bond between its N and the face's Ti", "shortest_distances_Å": {"its N to the face's Ti": 2.37}, "bader_charge_of_the_bound_molecule_e": -0.05, "binding_energy_eV": {"r²SCAN+rVV10": -1.35, "rev-vdW-DF2": -1.16, "optB88-vdW": -1.31, "spread": "0.19 eV (14%)"}, "vibrations": "calculated", "desorption": {"log10_prefactor_per_second_at_250_C": 17.6, "log10_rate_constant_per_second": {"r²SCAN+rVV10": [2.8, 5.7, 7.6], "rev-vdW-DF2": [5.0, 7.5, 9.1], "optB88-vdW": [3.2, 6.0, 7.9], "spread": [2.2, 1.8, 1.5]}}}, "fastest_reaction_by_r²SCAN+rVV10_at_250_C": {"equation": "aniline → NHPh* + H*, by N–H scission, with the H going to the face's N", "doubts": ["Some of these results are doubtful; see the notes after them."], "sort": "scission of its N–H bond at the face's N", "lengths_at_its_top_Å": {"N–H, parting": 1.37, "H–N, forming": 1.25}, "bader_charge_of_the_gas's_atoms_at_its_end_e": -0.31, "reaction_energy_eV": {"r²SCAN+rVV10": -0.71, "rev-vdW-DF2": -0.42, "optB88-vdW": -0.57, "spread": "0.29 eV (41%)"}, "vibrations": "calculated and estimated", "log10_prefactor_per_second_at_250_C": 12.7, "notes_on_the_results": {"doubts": ["By r²SCAN+rVV10 at 250 °C its H could return within a second, so its rate holds only if that H is carried off."]}}, "other_reactions": [{"equation": "aniline → C₆H₆N* + H*, by C–H scission, on the face's metal atoms", "doubts": ["Some of these results are doubtful; see the notes after them."], "r²SCAN+rVV10": {"reaction_energy_eV": -0.55}, "notes_on_the_results": {"doubts": ["Its reaction energy is that of a lower form of the product, to which no way was calculated."]}}, {"equation": "aniline → C₆H₆N* + H*, by C–H scission, with the H going to the face's N", "r²SCAN+rVV10": {"reaction_energy_eV": -0.03}, "notes_on_the_results": {"doubts": ["At 250 °C its product mostly falls back."]}}]}, "Al₂O₃": {"cell": "1.11 nm², 111 atoms before the gas, 1×1 k-points and 540 eV", "whole_molecule": {"held_by": "1 bond between its N and the face's Al", "shortest_distances_Å": {"its N to the face's Al": 2.1}, "its_most_stretched_bond": "N–C, by 3%", "bader_charge_of_the_bound_molecule_e": 0.04, "binding_energy_eV": {"r²SCAN+rVV10": -1.44, "rev-vdW-DF2": -1.32, "optB88-vdW": -1.52, "HSE06-D3(BJ)": -1.51, "ωB97M-V": -1.55, "spread": "0.23 eV (16%)"}, "vibrations": "calculated", "desorption": {"log10_prefactor_per_second_at_250_C": 18.0, "log10_rate_constant_per_second": {"r²SCAN+rVV10": [2.4, 5.4, 7.4], "rev-vdW-DF2": [6.6, 8.4], "optB88-vdW": [1.5, 6.8], "HSE06-D3(BJ)": [1.7, 4.8, 6.9], "ωB97M-V": [6.6]}}}, "fastest_reaction_by_r²SCAN+rVV10_at_250_C": {"equation": "OH* + aniline → NHPh* + H₂O", "sort": "condensation of its N–H with the face's O–H group", "lengths_at_its_top_Å": {"N–H, parting": 1.31, "H–O, forming": 1.21, "Al–N, forming": 1.96}, "reaction_energy_with_the_by_product_in_the_gas_eV": {"r²SCAN+rVV10": 0.28, "rev-vdW-DF2": 0.31, "optB88-vdW": 0.21, "HSE06-D3(BJ)": 0.16, "ωB97M-V": 0.24, "spread": "0.15 eV (54%)"}, "the_same_with_the_product_settled_to_a_lower_form_which_the_rates_do_not_use_eV": {"r²SCAN+rVV10": 0.14, "rev-vdW-DF2": 0.18, "optB88-vdW": 0.05, "HSE06-D3(BJ)": -0.06, "ωB97M-V": 0.05, "spread": "0.24 eV (171%)"}, "desorption_barrier_of_the_by_product_eV": {"r²SCAN+rVV10": 0.61, "rev-vdW-DF2": 0.57, "optB88-vdW": 0.6, "HSE06-D3(BJ)": 0.6, "ωB97M-V": 0.57, "spread": "0.04 eV (7%)"}, "vibrations": "calculated", "log10_prefactor_per_second_at_250_C": 12.6}, "other_reactions": [{"equation": "aniline → NHPh* + H*, by N–H scission", "r²SCAN+rVV10": {"reaction_energy_eV": -0.71}, "notes_on_the_results": {"doubts": ["At 250 °C its product mostly falls back."]}}]}}, "inhibitor_layers": {"TiN(100)": {"form": "a layer of C₆H₆N from aniline, held by N–Ti bonds (aniline → C₆H₆N* + ½ H₂)", "doubts": ["Some of these results are doubtful; see the notes after them."], "molecules_in_the_cell": 8, "height_Å": 6.5, "bonds_to_the_face": {"N–Ti": {"for_each_molecule": 1.0, "mean_Å": 1.97}}, "share_of_the_face_hidden_from_above": 0.92, "widest_opening_from_above_Å": 0.9, "widest_opening_with_one_missing_Å": 2.0, "energy_of_adding_the_first_eV": {"r²SCAN+rVV10": -1.27, "rev-vdW-DF2": -0.99, "optB88-vdW": -1.19, "spread": "0.28 eV (22%)"}, "loss_by_H₂": {"equation": "C₆H₆N* + H₂ → aniline + H*", "note": "In r²SCAN+rVV10 its top is crossed far faster than this, and the rate is set by the escape of what leaves.", "reaction_energy_with_the_by_product_adsorbed_eV": {"r²SCAN+rVV10": -0.02, "rev-vdW-DF2": 0.06, "optB88-vdW": 0.09, "spread": "0.11 eV"}, "reaction_energy_with_the_by_product_in_the_gas_eV": {"r²SCAN+rVV10": 1.66, "optB88-vdW": 1.86}, "vibrations": "calculated", "log10_rate_per_molecule_per_second": {"r²SCAN+rVV10": [-11.3, -7.4, -4.8], "rev-vdW-DF2": [-10.7, -6.9], "optB88-vdW": [-13.8, -9.4, -6.5]}}, "notes_on_the_results": {"doubts": ["The program warned of the cell with 4 molecules (density in vacuum).", "The program warned of the cell with 5 molecules (density in vacuum).", "The program warned of the cell with 6 molecules (density in vacuum).", "The program warned of the cell with 7 molecules (density in vacuum).", "The program warned of the cell with 8 molecules (density in vacuum).", "The program warned of the cell with 9 molecules (density in vacuum).", "The program warned of the layer with a hole (density in vacuum)."]}}, "Al₂O₃": {"form": "a layer of C₆H₆N from aniline, held by N–Al bonds, in place of some of the face's OH (aniline + OH* → C₆H₆N* + H₂O)", "molecules_in_the_cell": 5, "bonds_to_the_face": {"N–Al": {"for_each_molecule": 1.4, "mean_Å": 1.93}}, "hydrogen_bonds": {"the face's O–H to its N": {"for_each_molecule": 0.4, "mean_Å": 2.1}}, "share_of_the_face_hidden_from_above": 0.94, "widest_opening_from_above_Å": 1.5, "widest_opening_with_one_missing_Å": 2.7, "face's_protons_left_in_the_cell": {"O–H": 3}, "energy_of_adding_the_first_eV": {"r²SCAN+rVV10": 0.14, "rev-vdW-DF2": 0.19, "optB88-vdW": 0.05, "HSE06-D3(BJ)": -0.06, "ωB97M-V": 0.06, "spread": "0.25 eV (179%)"}, "loss_by_heat": {"equation": "C₆H₆N* + H* → aniline", "doubts": ["Some of these results are doubtful; see the notes after them."], "note": "In r²SCAN+rVV10 its top is crossed far faster than this, and the rate is set by the escape of what leaves.", "reaction_energy_with_the_by_product_adsorbed_eV": {"r²SCAN+rVV10": -0.53, "rev-vdW-DF2": -0.49, "optB88-vdW": -0.52, "HSE06-D3(BJ)": -0.57, "ωB97M-V": -0.64, "spread": "0.15 eV (28%)"}, "reaction_energy_with_the_by_product_in_the_gas_eV": {"r²SCAN+rVV10": 1.11, "rev-vdW-DF2": 1.03, "optB88-vdW": 1.32, "HSE06-D3(BJ)": 1.11, "ωB97M-V": 1.23, "spread": "0.29 eV (26%)"}, "vibrations": "calculated", "log10_rate_per_molecule_per_second": {"r²SCAN+rVV10": [0.8, 4.2, 6.6], "rev-vdW-DF2": [2.2, 5.4, 7.5], "optB88-vdW": [-1.5, 2.4, 5.0], "HSE06-D3(BJ)": [0.4, 6.3], "ωB97M-V": [-1.8, 2.1, 4.8]}, "notes_on_the_results": {"doubts": ["The layer is crowded, in that its weakest molecule gains 0.3 eV less than a lone one in r²SCAN+rVV10. Any one molecule's loss can relieve that, so a fast loss may only thin the layer."]}}, "loss_by_H₂": {"equation": "C₆H₆N* + H₂ → aniline + H*", "doubts": ["Some of these results are doubtful; see the notes after them."], "reaction_energy_with_the_by_product_in_the_gas_eV": {"r²SCAN+rVV10": 1.55, "rev-vdW-DF2": 1.4, "optB88-vdW": 1.68, "HSE06-D3(BJ)": 1.52, "ωB97M-V": 1.68, "spread": "0.28 eV (18%)"}, "vibrations": "calculated", "log10_rate_per_molecule_per_second": {"r²SCAN+rVV10": [-16.8, -12.8, -10.2], "rev-vdW-DF2": [-16.6, -12.7, -10.0], "optB88-vdW": [-16.9, -12.9, -10.2], "HSE06-D3(BJ)": [-17.0, -13.0, -10.3], "ωB97M-V": [-18.5, -14.3, -11.4], "spread": [1.9, 1.4]}, "notes_on_the_results": {"doubts": ["The layer is crowded, in that its weakest molecule gains 0.3 eV less than a lone one in r²SCAN+rVV10. Any one molecule's loss can relieve that, so a fast loss may only thin the layer."]}}, "notes_on_the_results": {"doubts": ["At 200 °C, with the inhibitor at 100 Pa and what it gives off at 0.1 Pa, this layer's free energy is about 1.2 eV a cell above that of the clean face, by r²SCAN+rVV10 and a lone molecule's thermal terms. So it would fill only with more of the inhibitor, or less of that gas."]}}}, "precursor_on_a_full_layer": {"TiN(100)": {"cell": "1.78 nm², with 264 atoms in the slab and its layer, 2×2 k-points and a cutoff of 510 eV", "not_searched": ["The clean face's reaction MoCp₂H₂ → C₁₀H₁₁Mo* + H*, by C–H scission, with the H going to the face's N wasn't searched here."], "whole_molecule": {"held_by": "no bond or hydrogen bond, going by distances", "shortest_distances_Å": {"its Mo to an inhibitor's H": 3.26}, "height_of_its_Mo_above_the_undisturbed_layer's_highest_heavy_atom_Å": 3.7, "bader_charge_of_the_bound_molecule_e": 0.02, "binding_energy_eV": {"r²SCAN+rVV10": -0.54, "rev-vdW-DF2": -0.47, "optB88-vdW": -0.65, "spread": "0.18 eV (33%)"}, "vibrations": "estimated", "desorption": {"log10_prefactor_per_second_at_250_C": 17.0, "log10_rate_constant_per_second": {"r²SCAN+rVV10": [11.9, 12.9, "at once"], "rev-vdW-DF2": [12.8, "at once", "at once"], "optB88-vdW": [10.6, 11.8, 12.7], "spread": [2.2, null, null]}}}}, "Al₂O₃": {"note": "These take the layer as given, though r²SCAN+rVV10 doesn't show it to stay at 150 or 250 or 350 °C.", "cell": "1.11 nm², with 166 atoms in the slab and its layer, 1×1 k-points and a cutoff of 540 eV", "not_searched": ["The clean face's reaction O–H* + MoCp₂H₂ → O–MoH(C₅H₅)₂* + H₂ wasn't searched here.", "The clean face's reaction MoCp₂H₂ → MoH(C₅H₅)₂* + H* wasn't searched here."], "whole_molecule": {"held_by": "no bond or hydrogen bond, going by distances", "shortest_distances_Å": {"its H to an inhibitor's H": 2.06}, "height_of_its_Mo_above_the_undisturbed_layer's_highest_heavy_atom_Å": 3.3, "bader_charge_of_the_bound_molecule_e": 0.0, "binding_energy_eV": {"r²SCAN+rVV10": -0.5, "rev-vdW-DF2": -0.44, "optB88-vdW": -0.64, "HSE06-D3(BJ)": -0.55, "spread": "0.20 eV (40%)"}, "vibrations": "estimated", "desorption": {"log10_rate_constant_per_second": {"r²SCAN+rVV10": [12.4, "at once", "at once"], "rev-vdW-DF2": ["at once", "at once", "at once"], "optB88-vdW": [10.7, 11.9, 12.7], "HSE06-D3(BJ)": [11.9, 12.9, "at once"]}}}}}, "precursor_on_a_layer_with_one_molecule_missing": {"TiN(100)": {"cell": "1.78 nm², with 251 atoms in the slab and its layer, 2×2 k-points and a cutoff of 510 eV", "not_searched": ["The clean face's reaction MoCp₂H₂ → C₁₀H₁₁Mo* + H*, by C–H scission, with the H going to the face's N wasn't searched here.", "The products of scission of its Mo–C₅H₅ bond didn't keep their bonds as DFT relaxed them."], "whole_molecule": {"held_by": "no bond or hydrogen bond, going by distances", "shortest_distances_Å": {"its C to the face's Ti": 2.69}, "height_of_its_Mo_above_the_undisturbed_layer's_highest_heavy_atom_Å": -1.0, "bader_charge_of_the_bound_molecule_e": 0.01, "binding_energy_eV": {"r²SCAN+rVV10": -0.52, "rev-vdW-DF2": -0.39, "optB88-vdW": -0.71, "spread": "0.32 eV (62%)"}, "vibrations": "estimated", "desorption": {"log10_rate_constant_per_second": {"r²SCAN+rVV10": [12.2, "at once", "at once"], "rev-vdW-DF2": ["at once", "at once", "at once"], "optB88-vdW": [9.9, 11.2, 12.2]}}}, "fastest_reaction_by_r²SCAN+rVV10_at_250_C": {"equation": "[C₆H₅N]H* + MoCp₂H₂ → [C₆H₅N]MoH(C₅H₅)₂* + H₂, where the inhibitor's group is in square brackets", "doubts": ["Its way in between the inhibitors wasn't followed all the way from the gas, and may have a higher point.", "Some of these results are doubtful; see the notes after them."], "sort": "an attack at the inhibitor's own N–H", "lengths_at_its_top_Å": {"N–H, parting": 1.48, "Mo–H, parting": 1.83, "H–H, forming": 0.93, "Mo–N, forming": 2.26}, "reaction_energy_with_the_by_product_in_the_gas_eV": {"r²SCAN+rVV10": 1.31, "rev-vdW-DF2": 1.39, "optB88-vdW": 1.01, "spread": "0.38 eV (29%)"}, "desorption_barrier_of_the_by_product_eV": {"r²SCAN+rVV10": 0.03, "rev-vdW-DF2": -0.07, "optB88-vdW": -0.05, "spread": "0.10 eV"}, "vibrations": "estimated", "log10_prefactor_per_second_at_250_C": 11.3, "notes_on_the_results": {"doubts": ["Its saddle wasn't followed down to the reactants and the products.", "Other bonds changed too, or an inhibitor was pushed up, and the energies include that."]}}}, "Al₂O₃": {"note": "These take the layer as given, though r²SCAN+rVV10 doesn't show it to stay at 150 or 250 or 350 °C.", "cell": "1.11 nm², with 155 atoms in the slab and its layer, 1×1 k-points and a cutoff of 540 eV", "not_searched": ["The clean face's reaction O–H* + MoCp₂H₂ → O–MoH(C₅H₅)₂* + H₂ wasn't searched here.", "The clean face's reaction MoCp₂H₂ → MoH(C₅H₅)₂* + H* wasn't searched here."], "whole_molecule": {"held_by": "no bond or hydrogen bond, going by distances", "shortest_distances_Å": {"its H to an inhibitor's C": 2.72}, "height_of_its_Mo_above_the_undisturbed_layer's_highest_heavy_atom_Å": 2.3, "bader_charge_of_the_bound_molecule_e": -0.01, "binding_energy_eV": {"r²SCAN+rVV10": -0.68, "rev-vdW-DF2": -0.58, "optB88-vdW": -0.83, "HSE06-D3(BJ)": -0.76, "spread": "0.25 eV (37%)"}, "vibrations": "estimated", "desorption": {"log10_prefactor_per_second_at_250_C": 17.0, "log10_rate_constant_per_second": {"r²SCAN+rVV10": [10.3, 11.6, 12.5], "rev-vdW-DF2": [11.5, 12.6, "at once"], "optB88-vdW": [8.5, 10.2, 11.3], "HSE06-D3(BJ)": [9.3, 10.8, 11.8], "spread": [3.0, 2.4, null]}}}}}, "comparison": {"about": "These are calculated steps on ideal slabs, and no forecast of whether or where a film grows, even where the methods agree. A rule that we built on such steps called 22 of 50 published cases of selective deposition rightly (44%), where always saying “no selectivity” gets 25. What follows comes from the same states as the rates above. The precursor's uptake is how often an empty site gains it for at least a second. Where the bound molecule stays that long, every collision is assumed to count, less any that a calculated saddle before that state turns back. Otherwise it's the collisions times the chance of its likeliest reaction that leaves its central atom there. It has a range where a product can fall back or carry that atom off, or where the whole molecule, if it ignored its neighbours, would fill most sites but leaves within a second, as the further step that uses that state up takes a second or no time. Where r²SCAN+rVV10 has a by-product leave within that second, its calculated exit is the further step, and gives no range. By our own criterion the inhibitor stays where a lone molecule takes the layer's form within 100 s at 100 Pa, and then can't return to the gas within a second. A form that loses an H to a metal, or an acidic one to a bare metallic nitride's N or a metal's adsorbed O (whose hop to the metal is assumed), stays instead unless it's over 0.2 eV uphill in free energy, with that H adsorbed or gone as H₂ at 0.1 Pa, and always where we lack the H's energy. The layer is then taken to be complete, unless heat removes one of its molecules, or takes one over the top of a scission on a metal (other than a β hydrogen's), within a second, which may only thin it, and the precursor then has no rate. Nor has it where a form that wouldn't last crosses such a top, or loses one of two fragments other than H, sooner than it returns to the gas. Otherwise, where no form stays the surface is taken to be clean, though a few molecules may still break there, and where only another form does, whose layer wasn't calculated, the precursor has no rate. A layer is full by our own cut-off on what a further molecule gains, and a missing molecule's site is as it was before the inhibitor came. Further bonds, cross-links and reactions of a molecule's leftover ligands are left out, and only a few sorts of loss were searched. A form that has given off a by-product is assumed not to return, though on a hydroxylated oxide it might, by taking a neighbouring OH's proton.", "the_inhibitor's_fate": {"TiN(100)": {"note": "These leave out its decomposition, which has no calculated rate.", "r²SCAN+rVV10": ["stays unless it decomposes", "stays unless it decomposes", "stays unless it decomposes"], "rev-vdW-DF2": ["stays unless it decomposes", "stays unless it decomposes", "stays unless it decomposes"], "optB88-vdW": ["stays unless it decomposes", "stays unless it decomposes", "stays unless it decomposes"]}, "Al₂O₃": {"r²SCAN+rVV10": ["reacts too slowly to stay", "thins or decomposes", "thins or decomposes"], "rev-vdW-DF2": ["reacts too slowly to stay", "reacts too slowly to stay", "reacts too slowly to stay"], "optB88-vdW": ["reacts too slowly to stay", "thins or decomposes", "thins or decomposes"], "HSE06-D3(BJ)": ["reacts too slowly to stay", "thins or decomposes", "thins or decomposes"], "ωB97M-V": ["reacts too slowly to stay", "reacts too slowly to stay", "thins or decomposes"]}}, "log10_of_the_precursor's_uptake_on_TiN(100)_over_that_on_Al₂O₃": {"without the inhibitor": {"r²SCAN+rVV10": [11.8, 10.5, 9.5], "rev-vdW-DF2": [12.2, 10.7, "7.6 to 9.8"], "optB88-vdW": ["0.0 to 8.4", 7.7, 7.0], "spread": [12.2, 3.0, 2.8]}}, "at_250_C": {"the inhibitor": "By r²SCAN+rVV10, on TiN(100) the inhibitor stays unless it decomposes, and on Al₂O₃ it thins or decomposes. On TiN(100) the layer's form lasts only if the H that it loses is carried off. On TiN(100) no rate is given for the layer's loss by heat. On Al₂O₃ heat removes a better-held molecule of the layer in about 10^-4 s (C₆H₆N* + H* → aniline, +1.1 eV). What that leaves can differ from the calculated gap. By rev-vdW-DF2 and ωB97M-V, on Al₂O₃ it reacts too slowly to stay.", "without the inhibitor": "By r²SCAN+rVV10, on TiN(100) the precursor binds by 2.2 eV and stays, and is assumed to be taken up at every collision, which is an upper limit, as any barrier on its way in is left out. On TiN(100) its bound state already has a bond far longer than in the gas, and so is partly reacted. On Al₂O₃ the precursor is taken up by reacting (O–H* + MoCp₂H₂ → O–MoH₂(C₅H₅)* + CpH), at about 10^-6 s⁻¹. Its calculated uptake is at least tenfold faster on TiN(100) by all 3 methods."}}, "run_times": {"about": "Measured hours of all the calculations that this pair draws on, most of which other records share. A card is a GPU.", "programs": ["dft", "dft", "PET-MAD-S 1.6.0", "simple-dftd3 1.7"], "r²SCAN+rVV10": {"core_hours": 1375.36, "card_hours": 0.46}, "rev-vdW-DF2": {"core_hours": 145.5}, "optB88-vdW": {"core_hours": 187.31}, "HSE06-D3(BJ)": {"core_hours": 36.46, "card_hours": 0.12}, "ωB97M-V": {"core_hours": 73.92, "card_hours": 0.18}, "searches, and other runs": {"core_hours": 1027.01, "card_hours": 0.34}}}